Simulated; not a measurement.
{"what": "The passage of one Mo atom through monolayer 1H-MoS₂ with two S vacancies, one in each face and as close as they can be.", "series": ["Metals through monolayer 1H-MoS₂ with two S vacancies, one in each face and as close as they can be (the metal changes)", "Mo through monolayer 1H-MoS₂ with two S vacancies, one in each face and as close as they can be, under biaxial tension (the strain changes)", "Mo through openings in monolayer 1H-MoS₂ (the opening changes)", "Mo through sheets with two chalcogen vacancies, one in each face and as close as they can be (the sheet changes)"], "method": "Plane-wave PAW DFT in our DFT code, with a smooth cutoff about 450 eV, Gaussian smearing of 0.01 eV, a dipole correction and a search for lower electronic states at each minimum and top. Structures, and every value that names no other method, are from r²SCAN+rVV10 on Γ alone, at its own lattice constant. The values of HSE06+rVV10, rev-vdW-DF2, RPBE are single points at those structures, and not their own minima or saddles. HSE06's rVV10 has our DFT code's own fitted damping. RPBE has no dispersion. Each value under energies includes the change that r²SCAN+rVV10 gave on a Γ-centred 3×3 k-mesh. The periodic cell is neutral, with one guest, and the sheet free-standing, with no substrate, metal film or field. Energies are static, with no zero-point or thermal terms, and with collinear spin and no spin–orbit coupling.", "search": "The learned potential PET-MAD-S 1.6 proposed the structures: it dropped the atom on up to ten spots of each face (or of one, where they're alike) and put it at 16 random places in the sheet, all within 2.4 Å of the defect's middle, and relaxed 12 ways through, of which 2 had their minima relaxed in DFT. The minima and tops given here were then relaxed in r²SCAN+rVV10, with every atom free and the cell fixed, the tops by a climbing elastic band. The atom was also dropped into the widest channel in r²SCAN+rVV10 itself. The path is the lowest over all those hops, which may be joined through copies by symmetry. Hops that looked far lower than the highest weren't climbed. No path was tried on which the atom stays behind in place of one of the sheet's, so a lower route may exist.", "lab_check": "The barriers are unchecked, as we found no measured one for a metal's passage through a known opening. Against related measurements, mostly on supported sheets or bulk crystals, r²SCAN+rVV10 missed two of our marks. Taking a top under the free atom's energy plus 0.3 eV as passable, it gave 4 of 5 reported outcomes (3 of them inferred with DFT's help), but not the only one that was blocked, Au at bilayer silica. For K on graphene it gave a binding 46% (0.46 eV) stronger, and a height just over 7% lower, than those on graphite, against marks of 25% and 7%. It met our marks on 6 bond lengths in graphene's holes (1.2% off on average; 4 are EXAFS fits of N-doped carbon powders) and on adatoms' sites and magnetism (5 of 6 right, but not Co's site).", "known_errors": "The search can miss a lower path or minimum. A second one, with other random starts and twice the effort, moved 5 of 58 random cases' barriers by over 0.1 eV: one down by 0.4 eV (53%), and four up by 8 to 14%. Another learned potential led DFT to a barrier over 0.1 eV lower in 2 of 27 (by 4 to 5%), and to such a deeper minimum in 1 of 28 (by 7% of its binding). Cells about twice as large moved 10 barriers by 0.05 eV on average (1.5% of their mean, but 45% of the smallest), and their binding energies by up to 7%, though the cases that depend most on the k-mesh weren't among them. In 4 cases VASP, on the same structures, differed by up to 0.02 eV in the barrier (at most 8%) and up to 0.13 eV in the binding energy (29% of that one).", "definitions": "A minimum counts if the guest has pulled none of the sheet's atoms from its place and lies within 3.2 Å of the defect's axis, or else only where no other was found. A landing is the lowest such one that an atom dropped from that side relaxed into, which can lie within the sheet, or at which the proposed paths stopped at over 2.1 Å from the middle on that side, if the way from there has the same top. A barrier is the path's top over that landing, so it leaves out the energy to get away again afterwards. The binding energy is the free atom's and the empty sheet's, less that of the deepest minimum that counts, which needn't lie on the path. A height is over the sheet's middle plane, as that lies about the atom. The solid metal is bcc Mo.", "empty_sheet": {"cell": "Mo27S52", "unstrained_lattice_constant_A": 3.172, "faces_are_alike": true, "widest_straight_channel_radius_to_the_nuclei_A": 1.73, "cell_moment_muB": {"r²SCAN+rVV10": 0.0, "HSE06+rVV10": 0.0, "rev-vdW-DF2": 0.0, "RPBE": 0.0}, "highest_filled_and_lowest_empty_level_from_the_upper_vacuum_eV": {"r²SCAN+rVV10": [-6.07, -4.88], "HSE06+rVV10": [-6.38, -4.7]}, "about": "This is the lowest form that was found from starts near the plain cut. One whose atoms have hopped to other sites could be lower.", "largest_move_as_the_opening_relaxed_A": 0.18}, "free_atom_moment_muB": {"r²SCAN+rVV10": 6.0, "HSE06+rVV10": 6.0, "rev-vdW-DF2": 6.0, "RPBE": 6.0}, "outcome": "In r²SCAN+rVV10 the cell's moment is 2 μB at the upper landing and 0 at the top, so the barrier assumes that the spin changes freely on the way.", "energies": {"barrier_from_above_eV": {"r²SCAN+rVV10": 2.69, "HSE06+rVV10": 2.62, "rev-vdW-DF2": 2.47, "RPBE": 2.79}, "binding_energy_eV": {"r²SCAN+rVV10": 3.54, "HSE06+rVV10": 3.79, "rev-vdW-DF2": 4.19, "RPBE": 3.07}, "top_over_the_free_atom_eV": {"r²SCAN+rVV10": -0.85, "HSE06+rVV10": -1.17, "rev-vdW-DF2": -1.72, "RPBE": -0.28}, "deepest_minimum_over_the_solid_metal_eV": {"r²SCAN+rVV10": 2.45}, "top_over_the_solid_metal_eV": {"r²SCAN+rVV10": 5.14}, "deepest_minimum_over_an_adatom_on_the_perfect_sheet_eV": {"r²SCAN+rVV10": -2.36, "HSE06+rVV10": -2.58, "rev-vdW-DF2": -2.48, "RPBE": -2.25}, "top_over_an_adatom_on_the_perfect_sheet_eV": {"r²SCAN+rVV10": 0.33, "HSE06+rVV10": 0.04, "rev-vdW-DF2": -0.01, "RPBE": 0.54}}, "agreement": {"barrier_from_above": "The 4 functionals span 0.32 eV (12% of r²SCAN+rVV10's value), and agree on the sign.", "binding_energy": "The 4 functionals span 1.12 eV (32% of r²SCAN+rVV10's value), and agree on the sign.", "top_over_the_free_atom": "The 4 functionals span 1.44 eV (169% of r²SCAN+rVV10's value), and agree on the sign."}, "rates": {"about": "log₁₀ of the passages a second of an atom at the upper landing, by Arrhenius's law with an assumed, and not calculated, attempt frequency of 10¹³ per second. It leaves out getting away on the far side, and the atom's leaving by easier ways.", "at_100_C": {"r²SCAN+rVV10": -23.3, "HSE06+rVV10": -22.4, "rev-vdW-DF2": -20.4, "RPBE": -24.7, "spread_in_decades": 4.3}, "at_400_C": {"r²SCAN+rVV10": -7.1, "HSE06+rVV10": -6.6, "rev-vdW-DF2": -5.5, "RPBE": -7.9, "spread_in_decades": 2.4}}, "landing_from_above": {"height_A": 1.86, "nearest_neighbours_A": {"Mo": [2.56, 2.56, 2.57]}, "guest_hirshfeld_moment_muB": 1.7, "guest_bader_charge_e": 0.54, "largest_move_of_a_sheet_atom_A": 0.1, "cell_moment_muB": {"r²SCAN+rVV10": 2.0, "HSE06+rVV10": 2.0, "rev-vdW-DF2": 2.0, "RPBE": 2.0}, "highest_filled_and_lowest_empty_level_from_the_upper_vacuum_eV": {"r²SCAN+rVV10": [-5.34, -4.54], "HSE06+rVV10": [-5.83, -4.33]}}, "top_of_the_path": {"height_A": -0.4, "nearest_neighbours_A": {"Mo": [2.19, 2.19, 2.66, 2.77], "S": [2.67, 2.68]}, "guest_hirshfeld_moment_muB": 0.0, "guest_bader_charge_e": 0.26, "largest_move_of_a_sheet_atom_A": 0.73, "cell_moment_muB": {"r²SCAN+rVV10": 0.0, "HSE06+rVV10": 0.0, "rev-vdW-DF2": 0.0, "RPBE": 0.0}, "highest_filled_and_lowest_empty_level_from_the_upper_vacuum_eV": {"r²SCAN+rVV10": [-5.87, -5.22], "HSE06+rVV10": [-6.16, -5.01]}, "energy_of_bending_the_sheet_alone_eV": 3.84}, "path": {"about": "From above to below, in r²SCAN+rVV10, without the finer mesh. Energies count from the landing from above, and the images' include the smearing's entropy.", "steps": [{"minimum_eV": 0.0, "height_A": 1.86, "nearest_neighbours_A": {"Mo": [2.56, 2.56, 2.57]}}, {"hop": "climbed", "top_eV": 2.68, "images_height_A": [1.86, 1.63, 1.36, 0.71, 0.05, -0.4, -1.23, -1.61, -1.86], "images_eV": [0.0, 0.07, 0.24, 2.02, 2.4, 2.68, 0.57, 0.05, 0.0], "images_cell_moment_muB": [2.0, 0.0, 0.0, 0.0, 0.0, 0.0, 0.0, 0.0, 2.0]}, {"minimum_eV": 0.0, "height_A": -1.86, "nearest_neighbours_A": {"Mo": [2.56, 2.56, 2.57]}}], "crosses_this_far_from_the_axis_A": 1.1, "higher_paths_tops_eV": [3.29]}, "structures": {"about": "Cartesian positions in Å, from r²SCAN+rVV10, of the guest and of 24 of the sheet's atoms about its way.", "cell": [[14.276, 8.242, 0.0], [-14.276, 8.242, 0.0], [0.0, 0.0, 17.0]], "empty": ["Mo 3.12 -1.80 0.00", "Mo 1.43 0.82 0.00", "S 3.05 0.02 1.55", "S 3.05 0.02 -1.55", "Mo 4.71 0.92 0.00", "Mo -1.43 0.82 0.00", "Mo -3.15 3.62 0.00", "S -1.54 2.63 1.55", "S -1.54 2.63 -1.55", "Mo 0.00 3.60 0.00", "S 1.54 2.63 1.55", "S 1.54 2.63 -1.55", "S 0.00 5.46 1.55", "S 0.00 5.46 -1.55", "Mo 3.15 3.62 0.00", "Mo -3.12 -1.80 0.00", "S -1.51 -2.65 1.55", "S -1.51 -2.65 -1.55", "Mo 0.00 -1.65 0.00", "S 1.51 -2.65 1.55", "S 1.51 -2.65 -1.55", "Mo -4.71 0.92 0.00", "S -3.05 0.02 1.55", "S -3.05 0.02 -1.55"], "landing_from_above": ["Mo 0.00 0.00 1.84", "Mo 3.15 -1.82 -0.01", "Mo 1.51 0.87 -0.04", "S 3.06 0.00 1.55", "S 3.12 -0.02 -1.58", "Mo 4.72 0.91 0.00", "Mo -1.51 0.87 -0.04", "Mo -3.15 3.63 0.00", "S -1.53 2.65 1.55", "S -1.54 2.71 -1.58", "Mo 0.00 3.64 -0.01", "S 1.53 2.65 1.55", "S 1.54 2.71 -1.58", "S 0.00 5.48 1.55", "S 0.00 5.49 -1.55", "Mo 3.15 3.63 0.00", "Mo -3.15 -1.82 -0.01", "S -1.53 -2.65 1.55", "S -1.57 -2.69 -1.58", "Mo 0.00 -1.74 -0.04", "S 1.53 -2.65 1.55", "S 1.57 -2.69 -1.58", "Mo -4.72 0.91 0.00", "S -3.06 0.00 1.55", "S -3.12 -0.02 -1.58"], "top_of_the_path": ["Mo 0.00 0.95 -0.44", "Mo 3.26 -1.81 0.00", "Mo 2.15 0.86 -0.06", "S 3.40 -0.07 1.66", "S 3.49 -0.10 -1.68", "Mo 4.95 0.87 0.00", "Mo -2.15 0.86 -0.06", "Mo -3.20 3.66 -0.03", "S -1.59 2.67 1.48", "S -1.64 2.69 -1.65", "Mo 0.00 3.69 -0.06", "S 1.59 2.67 1.48", "S 1.64 2.69 -1.65", "S 0.00 5.47 1.55", "S 0.00 5.52 -1.59", "Mo 3.20 3.66 -0.03", "Mo -3.26 -1.81 0.00", "S -1.57 -2.61 1.55", "S -1.55 -2.60 -1.52", "Mo 0.00 -1.67 0.04", "S 1.57 -2.61 1.55", "S 1.55 -2.60 -1.52", "Mo -4.95 0.87 0.00", "S -3.40 -0.07 1.66", "S -3.49 -0.10 -1.68"]}, "run_times": ["relaxation with r²SCAN+rVV10 in our DFT code (3 atoms): 6 s on 8 vCPUs (AMD EPYC).", "starting structures, relaxed by the learned potential PET-MAD-S 1.6 (79 atoms): 47 s on 4 vCPUs (AMD EPYC).", "r²SCAN+rVV10 relaxations in our DFT code, with searches for lower electronic states, 18 runs (79 to 80 atoms): 88 to 889 s each on 16 vCPUs (AMD EPYC, Intel Xeon).", "a search for resting places and paths, by the learned potential PET-MAD-S 1.6 (80 atoms): 1,436 s on 8 vCPUs (AMD EPYC).", "r²SCAN+rVV10 climbing elastic band in our DFT code, with a search for lower electronic states at its top, 2 runs (80 atoms): 1,312 to 1,692 s each on 16 vCPUs (AMD EPYC).", "single points in our DFT code, with searches for lower electronic states, by r²SCAN+rVV10, rev-vdW-DF2, RPBE, 4 runs (1 to 80 atoms): 29 to 595 s each on 16 vCPUs (AMD EPYC).", "HSE06+rVV10 single point in our DFT code, started from r²SCAN+rVV10's, with searches for lower electronic states, 3 runs (1 to 80 atoms): 16 to 50 s each on one H200.", "single points in our DFT code, with searches for lower electronic states, by r²SCAN+rVV10 (79 atoms): 183 s on 16 vCPUs (AMD EPYC).", "HSE06+rVV10 single point in our DFT code, started from r²SCAN+rVV10's, with searches for lower electronic states (79 atoms): 34 s on one H100.", "r²SCAN+rVV10 relaxation of the solid metal in our DFT code (1 atoms): 9 s on 8 vCPUs (AMD EPYC)."]}